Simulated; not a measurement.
{"series": "On AlN(0001), with three F for every four top Al atoms, a reagent hands one acac to one Al atom, and leaves with one of the surface's halogen atoms", "what_changes": "the reagent", "about": "These values are gathered from the members' own records, and the series may have further members that aren't given here. A pair of members is compared in the methods that have both. The methods disagree on it if two put it in opposite orders, each by more than any stated margin, and it's otherwise too close to tell if one is within that margin. Signs are counted likewise. A percentage is null where the mean size is within the margin. Agreement between methods doesn't show that they're right.", "quantities": [{"quantity": "the reaction energy, in eV", "methods_and_checks": ["A model of a step in thermal atomic layer etching. Materials and reagents are varied systematically, so this pair needn't be a known or workable etch. A star marks what is bound to the surface. Each gas is the one written molecule, though some would condense or form dimers, as those of Al and Ga do strongly. Plane-wave PAW DFT on slabs in the DFT code, with no zero-point terms. A learned potential proposed the structures, r²SCAN+rVV10 converged them, and any other method is a single point on those. This sort missed our check against the temperatures at which chlorosilanes begin to exchange Cl for F on fluoride powders, which tests only an order. Over 14 cases, the path's highest point over the free reagent in r²SCAN+rVV10 put 16 of 22 like pairs (73%) in the measured order, where the mark was 75% and chance gives 50%. No other reagent or sort of surface was tested. Si(CH₃)₄, which doesn't react, lay above SiCl₄ on 5 of the 5 fluorides that have both values, where the mark was 5 of 6. No single step's measured barrier was found. RPBE has no dispersion term, so can put a state that dispersion binds, as it does a large adsorbed molecule, far too high. The methods' agreement is therefore also counted without it. A search with twice the effort and another seed led DFT to a highest saddle or a product over 0.1 eV lower in 8 of 28 repeated cases (by up to 1.19 eV), and to another sort of outcome in 3. On bare oxides alone, it found a lower one in 4 of 7. "], "members": [{"member": "Hacac", "note": "F* + Hacac → acac* + HF. acac is acetylacetonate. The surface after is in the lowest form that was found with the ligand on that atom, and not the path's own. In that form, 7 of the surface's own F have gone to new sites, and that state's energy includes this, on which the methods can differ much. Its own record lists a doubt.", "r²SCAN+rVV10": -2.2, "rev-vdW-DF2": -1.87, "RPBE": -1.07, "HSE06-D3(BJ)": -2.39, "ωB97M-V": -2.2}, {"member": "Sn(acac)₂", "note": "F* + Sn(acac)₂ → acac* + SnF(acac). acac is acetylacetonate. The surface after is in the lowest form that was found with the ligand on that atom, and not the path's own. In that form, 7 of the surface's own F have gone to new sites, and that state's energy includes this, on which the methods can differ much. Its own record lists a doubt.", "r²SCAN+rVV10": -2.43, "rev-vdW-DF2": -2.14, "RPBE": -1.64, "HSE06-D3(BJ)": -2.62, "ωB97M-V": -2.35}], "agreement": {"margin": 0.03, "all methods but RPBE": {"on_each_member's_sign": {"agree": 2, "disagree": 0}, "on_each_pair's_order": {"agree": 1, "disagree": 0}}, "all methods": {"on_each_member's_sign": {"agree": 2, "disagree": 0}, "on_each_pair's_order": {"agree": 1, "disagree": 0}}, "rev-vdW-DF2 against r²SCAN+rVV10": {"on_each_member's_sign": {"agree": 2, "disagree": 0}, "on_each_pair's_order": {"agree": 1, "disagree": 0}, "mean_difference": 0.31, "mean_absolute_difference_as_percent_of_the_mean_size": 13.4, "mean_absolute_difference_in_changes_between_members_as_percent_of_their_mean_size": 17.4}, "HSE06-D3(BJ) against r²SCAN+rVV10": {"on_each_member's_sign": {"agree": 2, "disagree": 0}, "on_each_pair's_order": {"agree": 1, "disagree": 0}, "mean_difference": -0.19, "mean_absolute_difference_as_percent_of_the_mean_size": 8.2, "mean_absolute_difference_in_changes_between_members_as_percent_of_their_mean_size": 0.0}, "ωB97M-V against r²SCAN+rVV10": {"on_each_member's_sign": {"agree": 2, "disagree": 0}, "on_each_pair's_order": {"agree": 1, "disagree": 0}, "mean_difference": 0.04, "mean_absolute_difference_as_percent_of_the_mean_size": 1.7, "mean_absolute_difference_in_changes_between_members_as_percent_of_their_mean_size": 34.8}, "RPBE against r²SCAN+rVV10": {"on_each_member's_sign": {"agree": 2, "disagree": 0}, "on_each_pair's_order": {"agree": 1, "disagree": 0}, "mean_difference": 0.96, "mean_absolute_difference_as_percent_of_the_mean_size": 41.5, "mean_absolute_difference_in_changes_between_members_as_percent_of_their_mean_size": 147.8}}}]}